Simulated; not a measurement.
{"formula": "W2MoSe2S4", "space_group": "P3m1", "property": "orbital make-up of the electronic states", "method": {"name": "r²SCAN+rVV10, with Löwdin's projections of the states", "program": "our DFT code", "known_error": "In our tests on 61 crystals, our DFT code and VASP agreed within 0.05 eV on a centre and 1 point on a share nine times in ten, but another choice of orbitals often changes a share by 10 to 60% of itself, and typically moves a centre by 0.1 eV, or by 0.3 for an early metal's d and 0.7 for a metal's p."}, "notes": ["Our DFT code projects the states on free atoms' orbitals, made orthogonal by Löwdin's method, and our own script averages over energy, so counts and shares are approximate.", "A shell's centre is the mean energy of the middle 80% of its filled states, over all its element's atoms, and its marks are the means around their 10% and 90% points. Its count includes its share of the bonds, so a formally empty shell has one too.", "Energies are from the valence-band top, and states are counted down to −17 eV. A shell may have gaps between its marks, so its centre is a mean and needn't be a level. Weight in a distant band can pull a mark far out, and the centre too.", "The shares of the highest filled and the lowest empty state are means over any states that are degenerate with them. Those within 0.3 eV can differ, since a flatter band nearby can outweigh that state.", "The rest of the states lies in shells that aren't named, such as most elements' outer s, or in no orbital, as between the atoms. Most metals' empty p shells aren't projected on, so their neighbours' counts and shares take in part of that weight.", "These states are calculated without spin–orbit coupling, which would split Se 4p and W 5d.", "The remaining notes are on the crystal's structure and ground state.", "With spin–orbit coupling a gap in r²SCAN+rVV10 is usually too narrow, so it needn't be nearer the real one than the gap without."], "caution": "The crystal's structure or ground state is in some doubt; see the notes after the results.", "values": {"filled_shells": {"W 5d": {"electrons_per_atom": 5.0, "centre_eV": -3.45, "lower_mark_eV": null, "upper_mark_eV": -0.9}, "Mo 4d": {"electrons_per_atom": 5.1, "centre_eV": -3.8, "lower_mark_eV": null, "upper_mark_eV": -1.3}, "Se 4p": {"electrons_per_atom": 4.2, "centre_eV": -3.51, "lower_mark_eV": -6.1, "upper_mark_eV": -1.1}, "S 3p": {"electrons_per_atom": 4.3, "centre_eV": -4.13, "lower_mark_eV": -6.5, "upper_mark_eV": -2.0}}, "shares_within_0.3_eV_of_the_valence_band_top_percent": {"W 5d": 66, "Se 4p": 19, "S 3p": 7, "Mo 4d": 3, "the rest": 5}, "shares_within_0.3_eV_of_the_conduction_band_bottom_percent": {"Mo 4d": 80, "S 3p": 14, "the rest": 6}, "shares_of_the_highest_filled_state_percent": {"W 5d": 51, "S 3p": 18, "Se 4p": 13, "Mo 4d": 11, "the rest": 6}, "shares_of_the_lowest_empty_state_percent": {"Mo 4d": 81, "S 3p": 12, "the rest": 7}}, "structure": {"cell": {"a": 3.212, "c": 19.63}, "sites": [["W", "1a", 0, 0, 0], ["W", "1b", "1/3", "2/3", 0.3276], ["Mo", "1a", 0, 0, 0.6541], ["Se", "1a", 0, 0, 0.2411], ["Se", "1a", 0, 0, 0.4141], ["S", "1b", "1/3", "2/3", 0.0789], ["S", "1b", "1/3", "2/3", 0.5755], ["S", "1b", "1/3", "2/3", 0.7327], ["S", "1b", "1/3", "2/3", 0.9211]], "relaxed_in": "r²SCAN+rVV10", "starting_structure": "a calculated one from the Alexandria database"}, "ground_state": {"method": "r²SCAN+rVV10", "program": "our DFT code", "energy_above_hull_meV_per_atom": 41, "magnetic_order": "none"}, "notes_on_the_results": {"notes": ["Part of W 5d lies far down, among the s bands, which pull its lower mark down to −8.9 eV, so that isn't given as a value.", "Part of Mo 4d lies far down, among the s bands, which pull its lower mark down to −8.9 eV, so that isn't given as a value.", "The remaining notes are on the crystal's structure and ground state.", "Another structure of this formula, one from the Materials Project in space group P-6m2, lies 6 meV per atom below the crystal.", "At its size, the gap in r²SCAN+rVV10 is typically 20 to 40% too narrow, by our tests, and can be under half the real one."]}, "run_times": {"this_property": ["Our DFT code, r²SCAN+rVV10 single point with density of states (9 atoms, 363 k-points, 1,200-point k-mesh for the density of states): 38 s on 16 vCPUs (Intel Xeon)."]}}